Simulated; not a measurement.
{"formula": "Sc3HfNi2", "space_group": "Pmc2_1", "property": "orbital make-up of the electronic states", "method": {"name": "r²SCAN, with Löwdin's projections of the states", "program": "our DFT code", "known_error": "In our tests on 61 crystals, our DFT code and VASP agreed within 0.05 eV on a centre and 1 point on a share nine times in ten, but another choice of orbitals often changes a share by 10 to 60% of itself, and typically moves a centre by 0.1 eV, or by 0.3 for an early metal's d and 0.7 for a metal's p."}, "notes": ["Our DFT code projects the states on free atoms' orbitals, made orthogonal by Löwdin's method, and our own script averages over energy, so counts and shares are approximate.", "A shell's centre is the mean energy of the middle 80% of its filled states, over all its element's atoms, and its marks are the means around their 10% and 90% points. Its count includes its share of the bonds, so a formally empty shell has one too.", "Energies are from the Fermi level, and states are counted down to −12 eV, or −17 for Sc 3d and Hf 5d. A shell may have gaps between its marks, so its centre is a mean and needn't be a level. Weight in a distant band can pull a mark far out, and the centre too.", "Densities of states are of both spins, and are converged to about 5%, except beside narrow peaks and in dips. Those at the Fermi level are averaged over about 0.1 eV, so beside a steep edge they take in its tail.", "The rest of the states lies in shells that aren't named, such as most elements' outer s, or in no orbital, as between the atoms. Most metals' empty p shells aren't projected on, so their neighbours' counts and shares take in part of that weight.", "The d shell of Sc is wide enough to take in part of the neighbours' states, so its weight in the filled states and at the Fermi level can be too high.", "These states are calculated without spin–orbit coupling, which would split Hf 5d."], "structure": {"cell": {"a": 4.464, "b": 7.939, "c": 6.226}, "sites": [["Sc", "2a", 0, 0.0823, 0], ["Sc", "2a", 0, 0.3309, 0.371], ["Sc", "2b", 0.5, 0.1631, 0.66], ["Hf", "2b", 0.5, 0.4247, 0.0283], ["Ni", "2a", 0, 0.351, 0.7852], ["Ni", "2b", 0.5, 0.1631, 0.2501]], "relaxed_in": "r²SCAN", "starting_structure": "a calculated one from the Alexandria database"}, "values": {"filled_shells": {"Sc 3d": {"electrons_per_atom": 1.9, "centre_eV": -1.53, "lower_mark_eV": -3.2, "upper_mark_eV": -0.2}, "Hf 5d": {"electrons_per_atom": 3.1, "centre_eV": -1.83, "lower_mark_eV": -3.4, "upper_mark_eV": -0.3}, "Ni 3d": {"electrons_per_atom": 8.8, "centre_eV": -2.22, "lower_mark_eV": -2.8, "upper_mark_eV": -1.6}}, "states_at_the_fermi_level_per_eV_per_atom": 0.9, "mean_states_per_eV_per_atom_in_ranges_from_the_fermi_level": {"−1.5 to 0 eV": 0.77, "−0.3 to 0 eV": 0.94, "0 to 0.3 eV": 0.84, "0 to 1.5 eV": 0.93}, "shares_at_the_fermi_level_percent": {"Sc 3d": 49, "Hf 5d": 16, "Ni 3d": 12, "the rest": 22}, "states_at_the_fermi_level_per_eV_per_atom_of_its_element": {"Sc 3d": 0.89, "Hf 5d": 0.87, "Ni 3d": 0.34}}, "ground_state": {"method": "r²SCAN", "program": "our DFT code", "energy_above_hull_meV_per_atom": 27, "magnetic_order": "none"}, "notes_on_the_results": {"notes": ["Within 1.5 eV of the Fermi level the density of states, per eV and atom and averaged over about 0.1 eV, is highest (1.75) at +1.15 eV. Within 1.5 eV of the Fermi level it is lowest (0.28) at +0.75 eV.", "The remaining notes are on the crystal's structure and ground state.", "Another structure of this formula, one built by analogy with a form of Mg₃TiNi₂, in space group Fd-3m, lies 19 meV per atom below the crystal."]}, "run_times": {"this_property": ["Our DFT code, r²SCAN single point with density of states (12 atoms, 240 k-points, 1,485-point k-mesh for the density of states): 1.7 min on 16 vCPUs (Intel Xeon)."]}}